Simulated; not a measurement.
{"formula": "MgO", "space_group": "Fm-3m", "property": "a dopant's or impurity's charge states, levels and formation energy", "of": {"defect": "B on Mg's site"}, "series": ["Guests on Mg's site in MgO (Fm-3m)", "B on Mg's site in different crystals"], "results": {"r²SCAN": {"method": {"name": "r²SCAN supercell at one k-point, searched from several starting structures in PBEsol, corrected for its size, and set against HSE06's band edges, with the energies of the states that are stable or nearly so from a larger supercell of 160 atoms", "program": "VASP 6.6.1 for the supercells and the alignment of the band edges, and our DFT code for the host's permittivities, gap in HSE06 and competing phases, with our own scripts for the search, the relaxations and the size correction", "known_error": "As it's run here, 16 levels of single donors were 0.12 eV from measured ones on average, or 39% of their mean depth. It gave no value for 4 more, which may be the harder ones. The tests of the method as it's run here weren't blind: the calculation, and our rules for which values count, were refined after results on those cases had been seen, though nothing was fitted to them. With earlier builds and no larger supercell, a blind test missed our pass mark on 20 donors, whose depths were 0.15 eV from measured ones on average (75% of the mean depth). Formation energies were checked only for 8 interstitial 3d metals in Si, and were 0.43 eV (16%) from measured ones on average, and mostly too low.", "formation_energies": "They are VASP's, all lowered by 0.16 eV, which is our DFT code's difference from it on single points at a charge of +1, each with its own elements. That is because VASP's PAW files here are lighter."}, "values": {"host_band_gap_in_HSE06_eV": 6.54, "stable_charges": [1, 0, -1], "transition_levels": [{"charges": "+1/0", "above_valence_band_eV": 5.52, "below_conduction_band_eV": 1.02}, {"charges": "0/-1", "above_valence_band_eV": 6.27, "below_conduction_band_eV": 0.26}], "formation_energy_with_fermi_level_at_valence_band_top_eV": {"+1": -0.95, "0": 4.57, "-1": 10.85}, "formation_energy_with_fermi_level_in_mid_gap_eV": 2.32, "growth_for_these_energies": {"favours_the_defect": "most", "chemical_potentials_from_elements_at_0_K_eV": {"B": -0.12, "Mg": -1.41}, "in_equilibrium_with": ["solid B₆O from the Materials Project", "solid Mg₃(BO₃)₂ from the Materials Project"]}, "unpaired_electrons": {"+1": 0, "0": 1, "-1": 0}, "capture_of_a_carrier": {"charge_before": 0, "captures": "hole", "zero_phonon_line_eV": 5.52, "relaxation_energy_eV": 1.94, "mean_phonon_energy_meV": 82, "huang_rhys_factor": 23.7, "classical_barrier_to_nonradiative_capture_eV": 1.65, "emission_peak_if_radiative_eV": 3.58, "emission_width_at_300_K_eV": 0.98}}, "bader_charges": {"method": "Bader's partition of r²SCAN's density in our DFT code, on VASP's structures and spins, in units of e. They are usually much smaller than formal charges.", "by_the_cell's_charge": {"+1": {"guest": 2.4, "atom_that_it_replaces": 1.74, "nearest_neighbours": [{"element": "O", "count": 3, "mean_charge": -1.72, "in_the_perfect_crystal": -1.74}]}, "0": {"guest": 1.66, "atom_that_it_replaces": 1.74, "nearest_neighbours": [{"element": "O", "count": 3, "mean_charge": -1.74, "in_the_perfect_crystal": -1.74}]}, "−1": {"guest": 0.8, "atom_that_it_replaces": 1.74, "nearest_neighbours": [{"element": "O", "count": 1, "mean_charge": -1.83, "in_the_perfect_crystal": -1.74}]}}}, "second_code": {"method": "Our DFT code repeated the stable states in r²SCAN as single points on VASP's structures and spins, with its own PAW files and its own energies of the elements. It then searched each for a lower electronic state, with the spin free and the atoms held. The structures, the band edges, any change in a larger supercell and any hydrogen-like estimate are taken from the first calculation, so those aren't checked.", "levels_above_valence_band": {"(+1/0)": {"VASP_eV": 5.52, "dft_eV": 5.59, "difference_as_percent_of_the_gap": 1.0}, "(0/−1)": {"VASP_eV": 6.27, "dft_eV": 6.3, "difference_as_percent_of_the_gap": 0.4}}, "formation_energy_from_the_elements_in_mid_gap": {"VASP_eV": 3.77, "dft_eV": 3.61, "difference_as_percent": -4.2}, "search_by_charge": {"+1": "It found no state more than 0.05 eV lower.", "0": "It found no state more than 0.05 eV lower.", "−1": "It found no state more than 0.05 eV lower."}}, "g0w0": {"method": "Our DFT code ran G₀W₀ from r²SCAN, without spin–orbit coupling, on the host's own cell, with a k-mesh of 5×5×5, and on the defect's closed shells, with the supercell's 78 sites and one k-point. A closed shell's quasiparticle gives the level with the atoms held, and our own code corrects that for the cell's size, taking its charge as a point. VASP's energy of the relaxation that follows is added where an electron leaves, and subtracted where one arrives. A level that takes several electrons at once is the mean of its steps. These levels weren't converged in the cell's size or checked against measurements, and a d or f level can depend strongly on the functional from which G₀W₀ starts.", "host's_gap_eV": 8.15, "levels": {"(+1/0)": {"r²SCAN's_level_as_percent_of_HSE06's_gap": 84, "G₀W₀'s_level_above_its_valence_band_eV": 6.6, "as_percent_of_its_gap": 81, "steps": [{"from_charge": 1, "to_charge": 0, "G₀W₀'s_level_with_the_atoms_held_eV": 8.01, "r²SCAN's_relaxation_energy_eV": 1.43, "change_in_a_larger_supercell_eV": 0.02}]}, "(0/−1)": {"r²SCAN's_level_as_percent_of_HSE06's_gap": 96, "G₀W₀'s_level_above_its_valence_band_eV": 7.0, "as_percent_of_its_gap": 86, "steps": [{"from_charge": -1, "to_charge": 0, "G₀W₀'s_level_with_the_atoms_held_eV": 4.36, "r²SCAN's_relaxation_energy_eV": 2.67, "change_in_a_larger_supercell_eV": -0.04}]}}}}, "HSE06": {"method": {"name": "HSE06 supercell at one k-point, with the atoms relaxed from where r²SCAN left them after a search in PBEsol, and corrected for its size, with r²SCAN's changes of energy in a larger supercell of 160 atoms", "program": "Our DFT code, after the semilocal runs in VASP 6.6.1, with our own scripts for the search, the relaxations and the size correction", "known_error": "As it's run here, 19 levels of single donors were 0.10 eV from measured ones on average, or 32% of their mean depth. It gave no value for 1 more, which may be the harder ones. The tests of the method as it's run here weren't blind: the calculation, and our rules for which values count, were refined after results on those cases had been seen, though nothing was fitted to them. With an earlier build of VASP, no larger supercell and the atoms held, a blind test missed our pass mark on 20 donors, whose depths were 0.13 eV from measured ones on average (59% of the mean depth)."}, "values": {"host_band_gap_eV": 6.54, "stable_charges": [1, 0, -1], "transition_levels": [{"charges": "+1/0", "above_valence_band_eV": 5.71, "below_conduction_band_eV": 0.83}, {"charges": "0/-1", "above_valence_band_eV": 6.24, "below_conduction_band_eV": 0.3}], "capture_of_a_carrier": {"charge_before": 0, "captures": "hole", "zero_phonon_line_eV": 5.71, "relaxation_energy_eV": 1.93, "mean_phonon_energy_meV": 84, "huang_rhys_factor": 22.9, "classical_barrier_to_nonradiative_capture_eV": 1.84, "emission_peak_if_radiative_eV": 3.77, "emission_width_at_300_K_eV": 0.99}}}, "DD-RSH-CAM": {"method": {"name": "DD-RSH-CAM supercell at one k-point, with the atoms relaxed from where r²SCAN left them after a search in PBEsol, and corrected for its size, with r²SCAN's changes of energy in a larger supercell of 160 atoms", "program": "Our DFT code, after the semilocal runs in VASP 6.6.1, with our own scripts for the search, the relaxations and the size correction", "known_error": "As it's run here, 20 levels of single donors were 0.15 eV from measured ones on average, or 50% of their mean depth, and mostly too deep. The tests of the method as it's run here weren't blind: the calculation, and our rules for which values count, were refined after results on those cases had been seen, though nothing was fitted to them. With an earlier build of VASP, no larger supercell and the atoms held, a blind test missed our pass mark on 17 donors, whose depths were 0.19 eV from measured ones on average (79% of the mean depth)."}, "values": {"host_band_gap_eV": 8.53, "stable_charges": [1, 0, -1], "transition_levels": [{"charges": "+1/0", "above_valence_band_eV": 7.25, "below_conduction_band_eV": 1.27}, {"charges": "0/-1", "above_valence_band_eV": 7.64, "below_conduction_band_eV": 0.89}], "capture_of_a_carrier": {"charge_before": 0, "captures": "hole", "zero_phonon_line_eV": 7.25, "relaxation_energy_eV": 2.19, "mean_phonon_energy_meV": 91, "huang_rhys_factor": 24.1, "classical_barrier_to_nonradiative_capture_eV": 2.93, "emission_peak_if_radiative_eV": 5.07, "emission_width_at_300_K_eV": 1.08}}}}, "agreement": "The functionals r²SCAN, HSE06 and DD-RSH-CAM agree that this defect can turn positive (a donor level) or negative (an acceptor level), and that it is stable at a charge of +1, 0 and −1. A level counts here however deep it is, and needn't dope the crystal. Of the levels that can be compared, (0/−1) differs most: r²SCAN, HSE06 and DD-RSH-CAM put it 96%, 95% and 90% of the way up their gaps, and differ by 6% of the gap. These results aren't independent: the hybrids start from r²SCAN's structures and spins, or from each other's, and try no other charge, and r²SCAN takes HSE06's band edges.", "formation_energy_from_the_elements_in_mid_gap": {"about": "The guest comes from its element at 0 K, and any atom that it replaces returns to its own, so no compound limits their chemical potentials. The Fermi level is in the middle of HSE06's gap, and each method has its own lowest charge there. The elements have r²SCAN's structures and magnetic orders in each method, but for weak moments and moves worth under 0.05 eV, and any change that r²SCAN found in a larger supercell is added in each. Unless it's noted otherwise, the r²SCAN and rev-vdW-DF2 values are VASP's, shifted by our DFT code's difference from it on single points in r²SCAN. The HSE06 value comes from the same code and supercells as its levels, with no dispersion forces. The rev-vdW-DF2 value comes from single points in VASP on r²SCAN's structures and spins, at each charge within 0.5 eV of the lowest in r²SCAN. HSE06's and rev-vdW-DF2's formation energies haven't been checked against measurements.", "r²SCAN": {"program": "VASP, shifted towards our DFT code", "charge": 1, "energy_eV": 3.61}, "HSE06": {"program": "our DFT code", "charge": 1, "energy_eV": 3.33, "by_charge_with_fermi_level_at_valence_band_top_eV": {"+1": 0.06, "0": 5.76, "−1": 12.01}}, "rev-vdW-DF2": {"program": "VASP, shifted towards our DFT code", "charge": 1, "energy_eV": 3.52}, "agreement": {"on_the_sign": "they agree", "spread_eV": 0.28, "spread_as_percent_of_the_mean_size": 8}}, "explaining_quantities": {"about": "These are for the first supercell, and the charges that came out stable, except those whose energy is only an estimate. Each functional relaxes from the last one's structure, and stops once it's predicted to gain under 8 meV more (16 in r²SCAN, after its first step), so distances may be a few hundredths of an Å off its own minimum, or still the last one's. One k-point can split bonds that should be equal, by as much as 6% for a soft centre in a narrow gap, and so a splitting of that size doesn't show a real distortion. A guest's move off its site may be false too. Orbitals are Kohn–Sham ones at the supercell's one k-point, which misses the band edges, and count from that functional's own valence-band top with no correction for the cell's charge, so they aren't transition levels. The nearest atoms needn't all be bonded.", "host_band_edges_on_r²SCAN's_structure_with_the_mean_potentials_aligned": {"r²SCAN": {"valence_band_top_eV": 0.0, "conduction_band_bottom_eV": 5.66}, "HSE06": {"valence_band_top_eV": -0.84, "conduction_band_bottom_eV": 5.7}}, "host_static_permittivity_in_r²SCAN_principal_values": [9.8, 9.8, 9.8], "r²SCAN": {"moments_and_shares": "within VASP's atomic spheres", "nearest_atoms_of_the_replaced_atom_Å": {"O": [2.1, 2.1, 2.1, 2.1, 2.1, 2.1]}, "by_charge": {"+1": {"no_atom_moved_in_this_functional": true, "nearest_atoms_Å": {"O": [1.42, 1.42, 1.42], "Mg": [2.45, 2.45, 2.45]}, "guest_off_its_site_Å": 0.88, "largest_move_of_a_host_atom_Å": 0.34, "the_cell's_moment_μB": 0, "highest_filled_orbital": {"eV": 0.04, "percent_on_the_guest": 0}, "lowest_empty_orbital": {"eV": 5.88, "percent_on_the_guest": 26}}, "0": {"nearest_atoms_Å": {"O": [1.54, 1.54, 1.54], "Mg": [2.53, 2.54, 2.54]}, "guest_off_its_site_Å": 0.69, "largest_move_of_a_host_atom_Å": 0.27, "the_cell's_moment_μB": 1, "moment_on_the_guest_μB": 0.42, "highest_filled_orbital": {"eV": 4.16, "percent_on_the_guest": 56}, "lowest_empty_orbital": {"eV": 6.19, "percent_on_the_guest": 5}}, "-1": {"nearest_atoms_Å": {"O": [1.38, 2.4, 2.41, 2.41, 2.41], "Mg": [2.64]}, "guest_off_its_site_Å": 0.64, "largest_move_of_a_host_atom_Å": 0.23, "the_cell's_moment_μB": 0, "highest_filled_orbital": {"eV": 3.51, "percent_on_the_guest": 47}, "lowest_empty_orbital": {"eV": 6.51, "percent_on_the_guest": 15}}}}, "HSE06": {"moments_and_shares": "Hirshfeld's and Voronoi's, in our DFT code", "nearest_atoms_of_the_replaced_atom_Å": {"O": [2.1, 2.1, 2.1, 2.1, 2.1, 2.1]}, "by_charge": {"+1": {"nearest_atoms_Å": {"O": [1.41, 1.41, 1.41], "Mg": [2.44, 2.44, 2.45]}, "guest_off_its_site_Å": 0.91, "largest_move_of_a_host_atom_Å": 0.34, "the_cell's_moment_μB": 0, "highest_filled_orbital": {"eV": -0.01, "percent_on_the_guest": 0}, "lowest_empty_orbital": {"eV": 6.91, "percent_on_the_guest": 12}}, "0": {"nearest_atoms_Å": {"O": [1.54, 1.54, 1.54], "Mg": [2.53, 2.54, 2.54]}, "guest_off_its_site_Å": 0.69, "largest_move_of_a_host_atom_Å": 0.27, "the_cell's_moment_μB": 1, "moment_on_the_guest_μB": 0.52, "highest_filled_orbital": {"eV": 4.69, "percent_on_the_guest": 55}, "lowest_empty_orbital": {"eV": 7.12, "percent_on_the_guest": 4}}, "-1": {"nearest_atoms_Å": {"O": [1.36, 2.4, 2.4, 2.4, 2.4], "Mg": [2.65]}, "guest_off_its_site_Å": 0.64, "largest_move_of_a_host_atom_Å": 0.22, "the_cell's_moment_μB": 0, "highest_filled_orbital": {"eV": 3.83, "percent_on_the_guest": 52}, "lowest_empty_orbital": {"eV": 7.46, "percent_on_the_guest": 5}}}}, "DD-RSH-CAM": {"moments_and_shares": "Hirshfeld's and Voronoi's, in our DFT code", "nearest_atoms_of_the_replaced_atom_Å": {"O": [2.1, 2.1, 2.1, 2.1, 2.1, 2.1]}, "by_charge": {"+1": {"nearest_atoms_Å": {"O": [1.39, 1.39, 1.39], "Mg": [2.42, 2.42, 2.42]}, "guest_off_its_site_Å": 0.95, "largest_move_of_a_host_atom_Å": 0.35, "the_cell's_moment_μB": 0, "highest_filled_orbital": {"eV": -0.06, "percent_on_the_guest": 0}, "lowest_empty_orbital": {"eV": 9.01, "percent_on_the_guest": 5}}, "0": {"nearest_atoms_Å": {"O": [1.52, 1.52, 1.52], "Mg": [2.52, 2.52, 2.52]}, "guest_off_its_site_Å": 0.72, "largest_move_of_a_host_atom_Å": 0.29, "the_cell's_moment_μB": 1, "moment_on_the_guest_μB": 0.52, "highest_filled_orbital": {"eV": 5.12, "percent_on_the_guest": 56}, "lowest_empty_orbital": {"eV": 9.16, "percent_on_the_guest": 4}}, "-1": {"nearest_atoms_Å": {"O": [1.32, 2.43, 2.43, 2.43, 2.43], "Mg": [2.64]}, "guest_off_its_site_Å": 0.68, "largest_move_of_a_host_atom_Å": 0.25, "the_cell's_moment_μB": 0, "highest_filled_orbital": {"eV": 4.06, "percent_on_the_guest": 55}, "lowest_empty_orbital": {"eV": 9.51, "percent_on_the_guest": 4}}}}}, "structure": {"host": {"relaxed_in": "r²SCAN", "relaxed_by": "our DFT code", "cell": {"a": 4.204}, "sites": [["Mg", "4a", 0, 0, 0], ["O", "4b", 0.5, 0.5, 0.5]], "starting_structure": "a measured one from the Crystallography Open Database"}, "defect_in_r²SCAN": {"supercell_vectors_Å": [[-6.306, 4.204, 6.306], [-6.306, -6.306, 4.204], [6.306, 4.204, 6.306]], "the_16_nearest_atoms_from_the_guest_by_charge_Å": {"+1": [["O", 1.27, 0.44, 0.44], ["O", -0.44, -1.27, 0.44], ["O", -0.44, 0.44, -1.27], ["Mg", -0.53, -1.69, -1.69], ["Mg", 1.7, 0.52, -1.69], ["Mg", 1.69, -1.69, 0.52], ["O", 1.58, -1.58, -1.58], ["O", -0.51, 2.73, 0.5], ["O", -2.73, 0.5, 0.51], ["O", -0.51, 0.51, 2.74], ["Mg", -0.51, -1.52, 2.64], ["Mg", -0.5, 2.65, -1.52], ["Mg", 1.52, 2.65, 0.5], ["Mg", 1.52, 0.5, 2.65], ["Mg", -2.65, 0.5, -1.52], ["Mg", -2.65, -1.53, 0.5]], "0": [["O", 0.29, 1.49, -0.29], ["O", 0.29, -0.29, 1.49], ["O", -1.49, -0.29, -0.29], ["Mg", 0.39, 1.77, 1.77], ["Mg", -1.78, 1.77, -0.38], ["Mg", -1.78, -0.38, 1.77], ["O", 0.4, -2.7, -0.39], ["O", 2.7, -0.4, -0.39], ["O", 0.4, -0.39, -2.7], ["O", -1.73, 1.73, 1.73], ["Mg", 0.39, 1.62, -2.51], ["Mg", -1.62, -0.39, -2.51], ["Mg", 0.39, -2.51, 1.62], ["Mg", -1.62, -2.51, -0.39], ["Mg", 2.52, 1.62, -0.39], ["Mg", 2.52, -0.39, 1.62]], "-1": [["O", 1.38, 0.0, 0.0], ["O", -0.61, 0.0, 2.33], ["O", -0.61, 2.33, 0.0], ["O", -0.61, 0.0, -2.33], ["O", -0.61, -2.33, 0.0], ["Mg", 1.43, 2.22, 0.0], ["Mg", 1.43, 0.0, 2.22], ["Mg", 1.43, -2.22, 0.0], ["Mg", 1.43, 0.0, -2.22], ["O", -2.93, 0.0, 0.0], ["Mg", -0.63, -2.06, -2.05], ["Mg", -0.63, -2.06, 2.05], ["Mg", -0.63, 2.05, -2.06], ["Mg", -0.63, 2.06, 2.06], ["O", 1.47, -2.09, -2.1], ["O", 1.47, -2.1, 2.09]]}}}, "notes": {"on all the methods": ["Charges from +1 to −1 were calculated, in a supercell of 78 atoms whose images lie 9.9 Å apart. There, at one mean-value k-point, away from Γ, VASP relaxed 34 defect structures with PBEsol, and then, with r²SCAN, the best at each charge that the defect held. A relaxation stops, often at its first step in the second functional, once it is predicted to gain under 4 meV more in the first or 8 meV in the second (16 after its first step), and that gain is counted. One that runs out of steps may have up to 50 meV left. The size correction (after Kumagai and Oba) uses a static permittivity of 9.8. Of the structures in PBEsol, 20 began from random distortions, at charges of +1, 0 and −1. Where PBEsol left other forms near the best there, the lowest few were relaxed in r²SCAN too. Last, three in PBEsol began from the best structure of a nearby charge. That stage found no clearly lower state that is counted.", "Only the nearest neighbours are listed, so longer bonds may be left out.", "Every value leaves out spin–orbit coupling, which in r²SCAN hardly changes the host's gap.", "The host was relaxed with its symmetry kept. On a coarser k-mesh that both codes took, VASP's gap with the supercell's PAW files differs from our DFT code's in HSE06 by −0.033 eV (−0.5%), and in DD-RSH-CAM by −0.105 eV (−1.2%). The conduction-band bottom is set by our DFT code's gap, so depths below it from VASP's cells would change by as much against VASP's own.", "DD-RSH-CAM's share of exact exchange comes from the electronic permittivity in r²SCAN, and wasn't made self-consistent. Fitted to the screening in the random-phase approximation on r²SCAN's bands, its inverse range is 1.47 Å⁻¹.", "The search can still miss a lower structure. In 91 settled defects of a random sample, twelve further random starting structures at each charge that they held lowered the least energy at some Fermi level by over 0.1 eV in 11, in r²SCAN's first supercell. The median of those falls was 0.4 eV (17% of the gap), and the largest 1.9 eV. Counting unstable charges too, 27 of 424 states fell by over 0.1 eV. This record's values include no such further random structures.", "To scale any error here, 0.1 eV is 1.5% of this crystal's gap in HSE06. The tests and other runs of ours that the methods' notes cite mostly used earlier builds of the programs."], "on r²SCAN": ["Aligned by the mean electrostatic potential, HSE06's valence-band top lies 0.84 eV below r²SCAN's, and its conduction-band bottom 0.04 eV above r²SCAN's, whose gap is 5.66 eV with the supercell's settings. Unless it is said below, a deep level stays put while those edges move, so its depth changes by that edge's shift.", "With r²SCAN, VASP also relaxed the states that are stable or nearly so in a larger supercell, of 160 atoms whose images lie 12.6 Å apart, and corrected them likewise. That changed their energies by 0.00 eV at +1, +0.01 eV at 0 and −0.02 eV at −1. The results include those changes, while the structures and the relaxation that follows a capture are the first cell's. Any other charge takes the change of the nearest one that was repeated. Counting from the valence-band top, the first cell alone gave (+1/0) at 5.50 eV; (0/−1) at 6.31 eV.", "At a charge of +1, it has 3 O at 1.42 Å, where Mg had 6 O at 2.10 Å (of which 3 O are now 2.82 Å away), and lies 0.9 Å off the site. At a charge of 0, with one unpaired electron and 66% of the atoms' spin on one B, it has 3 O at 1.54 Å, where Mg had 6 O at 2.10 Å (of which 3 O are now 2.76 Å away), and lies 0.7 Å off the site. At a charge of −1, it has 1 O at 1.38 Å, where Mg had 6 O at 2.10 Å (of which 5 O are now 2.40 to 2.93 Å away), and lies 0.6 Å off the site.", "At a charge of 0 the defect can capture a hole from the valence-band top, which frees 5.52 eV. The atoms then move, by 1.4 amu^½ Å in mass-weighted distance, and give 1.94 eV to phonons, so the emission peaks at 3.58 eV. Of that relaxation, 0.52 eV is the correction for the cell's size, mostly for the ions' polarisation beyond it. The motion and its forces are only those within the cell. By the forces that set off that motion, the phonons' mean energy is 82 meV, and so the Huang–Rhys factor is 24. That makes the band 0.94 eV wide at half its height in the cold, and 0.98 eV at 300 K. The two states' parabolas cross 1.6 eV up, which is the classical barrier to capture without light. Any error in HSE06's gap passes into these energies. Stiff modes rule the phonons' mean energy, so the Huang–Rhys factor is a lower bound. The hole is taken from its band's edge, though by this method it first traps itself in this crystal, by 0.33 eV, which would lower the zero-phonon line by as much. In our tests of an earlier version of this method in GaN, emission peaks were 0.15 to 0.9 eV too low, or 4 to 26% of its gap.", "O₂ is taken as no richer than at 1000 K and 1 bar, and all else is at 0 K. With the Fermi level less than 0.95 eV above the valence-band top its energy is below zero, so it would form until it had pushed the Fermi level back.", "HSE06 often makes so wide a gap too narrow, by a few tenths of an eV or, in the widest, by over 2 eV, so levels may lie further from one edge or both than is given, and one just inside the true gap may be missed. The edges' error also passes into the formation energies of charged states, and of those with a shallow or localised carrier.", "The chemical potentials rest on energies at 0 K in r²SCAN, by our DFT code, of the elements, the host and any competing phases, each relaxed within its symmetry and searched for lower magnetic states in small cells. Those phases were picked from lists of known and predicted crystals by earlier calculations and learned potentials' estimates, so one may have been missed. Unmeasured cells that seem to be only the host with a little of the guest weren't counted."], "on HSE06": ["Our DFT code then relaxed the perfect cell and three of the defect's structures in HSE06, on the same lattice. The perfect cell's atoms hardly moved. The valence-band top is the perfect cell's highest level, moved by HSE06's step from its k-point to the true top, and the gap of 6.5 eV is HSE06's by our DFT code.", "At each structure's end our DFT code searched for a lower electronic state, with the net spin free. The atoms were held in that search, so it can miss a state that is lower only once they have moved. For the states that count it found none more than 0.03 eV lower.", "With r²SCAN, VASP also relaxed the states that are stable or nearly so in a larger supercell, of 160 atoms whose images lie 12.6 Å apart, and corrected them likewise. That changed their energies by 0.00 eV at +1, +0.01 eV at 0 and −0.02 eV at −1. HSE06 wasn't run in that cell, and its energies at those charges are given the same changes. Any other charge takes the change of the nearest one that was repeated.", "As the Fermi level rises through the gap, the defect's charge goes from +1 to 0, then −1. (+1/0) lies 5.71 eV above the valence-band top and 0.83 eV below the conduction-band bottom. (0/−1) lies 6.24 eV above the valence-band top and 0.30 eV below the conduction-band bottom.", "Counting from the valence-band top, the study from r²SCAN's energies, in the same gap, has (+1/0) at 5.52 eV; (0/−1) at 6.27 eV.", "At a charge of +1, it has 3 O at 1.41 Å, where Mg had 6 O at 2.10 Å (of which 3 O are now 2.85 Å away), and lies 0.9 Å off the site. At a charge of 0, with one unpaired electron and 52% of the atoms' spin on one B, it has 3 O at 1.54 Å, where Mg had 6 O at 2.10 Å (of which 3 O are now 2.75 Å away), and lies 0.7 Å off the site. At a charge of −1, it has 1 O at 1.36 Å, where Mg had 6 O at 2.10 Å (of which 5 O are now 2.40 to 2.92 Å away), and lies 0.6 Å off the site.", "The defect's own relaxation in HSE06 gained 0.02 eV at +1, 0.01 eV at 0 and 0.02 eV at −1.", "At a charge of 0 the defect can capture a hole from the valence-band top, which frees 5.71 eV. The atoms then move, by 1.4 amu^½ Å in mass-weighted distance, and give 1.93 eV to phonons, so the emission peaks at 3.77 eV. Of that relaxation, 0.51 eV is the correction for the cell's size, mostly for the ions' polarisation beyond it. The motion and its forces are only those within the cell. By the forces that set off that motion, the phonons' mean energy is 84 meV, and so the Huang–Rhys factor is 23. That makes the band 0.95 eV wide at half its height in the cold, and 0.99 eV at 300 K. The two states' parabolas cross 1.8 eV up, which is the classical barrier to capture without light. Any error in HSE06's gap passes into these energies. Stiff modes rule the phonons' mean energy, so the Huang–Rhys factor is a lower bound. This hybrid's light, as it's calculated here, wasn't checked against measurement.", "HSE06 often makes so wide a gap too narrow, by a few tenths of an eV or, in the widest, by over 2 eV, so levels may lie further from one edge or both than is given, and one just inside the true gap may be missed."], "on DD-RSH-CAM": ["Our DFT code then relaxed the perfect cell and three of the defect's structures in DD-RSH-CAM, on the same lattice. The perfect cell's atoms hardly moved. The valence-band top is the perfect cell's highest level, moved by DD-RSH-CAM's step from its k-point to the true top, and the gap of 8.5 eV is DD-RSH-CAM's by our DFT code. DD-RSH-CAM's share of exact exchange falls from 100% at short range to 33% at long range, which is the inverse of the crystal's electronic permittivity, and is half way between at 0.3 Å.", "At each structure's end our DFT code searched for a lower electronic state, with the net spin free. The atoms were held in that search, so it can miss a state that is lower only once they have moved. For the states that count it found none more than 0.03 eV lower.", "With r²SCAN, VASP also relaxed the states that are stable or nearly so in a larger supercell, of 160 atoms whose images lie 12.6 Å apart, and corrected them likewise. That changed their energies by 0.00 eV at +1, +0.01 eV at 0 and −0.02 eV at −1. DD-RSH-CAM wasn't run in that cell, and its energies at those charges are given the same changes. Any other charge takes the change of the nearest one that was repeated.", "As the Fermi level rises through the gap, the defect's charge goes from +1 to 0, then −1. (+1/0) lies 7.25 eV above the valence-band top and 1.27 eV below the conduction-band bottom. (0/−1) lies 7.64 eV above the valence-band top and 0.89 eV below the conduction-band bottom.", "Counting from the valence-band top, the study from r²SCAN's energies, in HSE06's gap of 6.5 eV, has (+1/0) at 5.52 eV; (0/−1) at 6.27 eV. That puts (+1/0) 1.02 eV and (0/−1) 0.26 eV below HSE06's conduction-band bottom.", "At a charge of +1, it has 3 O at 1.39 Å, where Mg had 6 O at 2.10 Å (of which 3 O are now 2.90 Å away), and lies 0.9 Å off the site. At a charge of 0, with one unpaired electron and 53% of the atoms' spin on one B, it has 3 O at 1.52 Å, where Mg had 6 O at 2.10 Å (of which 3 O are now 2.80 Å away), and lies 0.7 Å off the site. At a charge of −1, it has 1 O at 1.32 Å, where Mg had 6 O at 2.10 Å (of which 5 O are now 2.43 to 2.97 Å away), and lies 0.7 Å off the site.", "The defect's own relaxation in DD-RSH-CAM gained 0.08 eV at +1, 0.03 eV at 0 and 0.07 eV at −1.", "At a charge of 0 the defect can capture a hole from the valence-band top, which frees 7.25 eV. The atoms then move, by 1.5 amu^½ Å in mass-weighted distance, and give 2.19 eV to phonons, so the emission peaks at 5.07 eV. Of that relaxation, 0.53 eV is the correction for the cell's size, mostly for the ions' polarisation beyond it. The motion and its forces are only those within the cell. By the forces that set off that motion, the phonons' mean energy is 91 meV, and so the Huang–Rhys factor is 24. That makes the band 1.05 eV wide at half its height in the cold, and 1.08 eV at 300 K. The two states' parabolas cross 2.9 eV up, which is the classical barrier to capture without light. Any error in DD-RSH-CAM's gap passes into these energies. Stiff modes rule the phonons' mean energy, so the Huang–Rhys factor is a lower bound. This hybrid's light, as it's calculated here, wasn't checked against measurement.", "In our tests on oxides of Zn, Cd or main-group metals, DD-RSH-CAM's gap was usually wider than the measured one, in nine of them by 0.7 eV on average. So this gap may be too wide, and levels may lie nearer one edge or both than is given."]}, "run_times": ["HSE06 single point, with a search for lower states, in our DFT code, 2 runs (78 atoms): 124 to 170 s each on 8 vCPUs (AMD EPYC, Intel Xeon).", "HSE06 relaxation, with a search for lower states, in our DFT code, 2 runs (78 atoms): 84 to 853 s each on 8 vCPUs (AMD EPYC, Intel Xeon).", "HSE06 band edges of the host in our DFT code (2 atoms): 5 s on 16 vCPUs (AMD EPYC).", "HSE06 relaxation, with a search for lower states, in our DFT code, 3 runs (78 atoms): 12 to 15 s each on one H200.", "DD-RSH-CAM single point, with a search for lower states, in our DFT code, 2 runs (78 atoms): 210 to 275 s each on 8 vCPUs (AMD EPYC, Intel Xeon).", "DD-RSH-CAM relaxation, with a search for lower states, in our DFT code, 2 runs (78 atoms): 141 to 1,059 s each on 8 vCPUs (AMD EPYC, Intel Xeon).", "DD-RSH-CAM band edges of the host in our DFT code (2 atoms): 6 s on 16 vCPUs (AMD EPYC).", "DD-RSH-CAM relaxation, with a search for lower states, in our DFT code, 3 runs (78 atoms): 20 to 23 s each on one H200.", "HSE06 single point of a reference in our DFT code, 2 runs (2 to 12 atoms): 20 to 24 s each on 8 vCPUs (AMD EPYC).", "r²SCAN single point, with a search for lower states, in our DFT code, 4 runs (78 atoms): 38 to 57 s each on 8 vCPUs (AMD EPYC).", "r²SCAN single point of a reference in our DFT code, 2 runs (2 to 12 atoms): 4 s each on 8 vCPUs (AMD EPYC).", "G₀W₀ of the host in our DFT code (2 atoms): 4 s on 32 vCPUs (AMD EPYC).", "G₀W₀ of a doped supercell in our DFT code, 2 runs (78 atoms): 66 to 320 s each on 16 vCPUs (AMD EPYC, Intel Xeon)."]}